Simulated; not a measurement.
{"formula": "Ba5Ru2O10", "space_group": "P6_3/mmc", "property": "infrared spectrum", "method": {"name": "PBEsol+U (U = 3.5 eV on Ru), from the harmonic vibrations at Γ and the Born charges", "program": "dft", "known_error": "In our tests of r²SCAN on 200 measured infrared and Raman lines of 41 crystals, half of the frequencies were within 1.6% and nine in ten within 7%, soft ones worst, but no intensity was compared with a measurement; none of those tests was in PBEsol+U."}, "notes": ["By symmetry, the optical modes are 6A1g + 7E1g + 9E2g, seen in Raman spectra alone; 7A2u + 9E1u, seen in infrared spectra alone; and A1u + 2A2g + 7B1g + 2B1u + B2g + 7B2u + 8E2u, seen in neither.", "The magnetic order has less symmetry than the atoms, and the modes are averaged over its domains, so any splitting that it causes is left out.", "The lines are at their harmonic, transverse frequencies, and a negative one is imaginary. Stability away from Γ wasn't calculated. Only some are described one by one, mostly the strongest. Intensities are areas, averaged over directions and for a mole of the formula as it's written. A relative one has the largest as 100, and is null where symmetry forbids the line. Brackets give the direction of the field that is absorbed. Only the main shares of the kinetic energy are given. A line with no motion named may still stretch bonds.", "The remaining notes are on the crystal's structure and ground state.", "A real form can lie above another if it is made at high pressure or temperature. DFT can also misrank two forms, as r²SCAN puts rutile above anatase, and hcp Co above bcc.", "r²SCAN can choose the wrong magnetic order, or give one to a crystal that really has none."], "caution": "The crystal's structure or ground state is in some doubt; see the notes after the results.", "structure": {"cell": {"a": 5.968, "c": 17.892}, "sites": [["Ba", "2c", "1/3", "2/3", 0.25], ["Ba", "4e", 0, 0, 0.1355], ["Ba", "4f", "1/3", "2/3", 0.0156], ["Ru", "4f", "1/3", "2/3", 0.6733], ["O", "2a", 0, 0, 0], ["O", "6h", 0.813, 0.626, 0.25], ["O", "12k", 0.4878, 0.9756, 0.6165]], "relaxed_in": "r²SCAN", "starting_structure": "a measured one from the Crystallography Open Database"}, "values": {"infrared_active_lines": 16, "strongest_line_cm-1": null, "as_calculated_for_the_unstable_structure": {"strongest_line_cm-1": 604, "its_intensity_km_per_mol": 4691, "total_intensity_km_per_mol": 14868, "highest_polar_longitudinal_frequency_cm-1": 723, "lines": [{"frequency_cm-1": -114, "symmetry": "E2u", "relative_intensity": null, "raman_active": false, "kinetic_energy": "O 83%, Ba 16%"}, {"frequency_cm-1": -112, "symmetry": "E1u (⊥ c)", "relative_intensity": 17, "raman_active": false, "kinetic_energy": "O 81%, Ba 19%"}, {"frequency_cm-1": 131, "symmetry": "E1u (⊥ c)", "relative_intensity": 14, "raman_active": false, "kinetic_energy": "O 36%, Ru 33%, Ba 31%", "motion": "shifts Ru₂O₉ groups"}, {"frequency_cm-1": 162, "symmetry": "A2u (∥ c)", "relative_intensity": 22, "raman_active": false, "kinetic_energy": "Ba 58%, O 24%, Ru 18%"}, {"frequency_cm-1": 323, "symmetry": "A2u (∥ c)", "relative_intensity": 29, "raman_active": false, "kinetic_energy": "O 73%, Ru 26%", "motion": "bends Ru₂O₉ groups"}, {"frequency_cm-1": 425, "symmetry": "A2u (∥ c)", "relative_intensity": 51, "raman_active": false, "kinetic_energy": "O 95%"}, {"frequency_cm-1": 488, "symmetry": "E1u (⊥ c)", "relative_intensity": 26, "raman_active": false, "kinetic_energy": "O 91%", "motion": "stretches Ru–O"}, {"frequency_cm-1": 604, "symmetry": "E1u (⊥ c)", "relative_intensity": 100, "raman_active": false, "kinetic_energy": "O 86%", "motion": "stretches Ru–O antisymmetrically"}, {"frequency_cm-1": 678, "symmetry": "A2u (∥ c)", "relative_intensity": 28, "raman_active": false, "kinetic_energy": "O 98%", "motion": "stretches Ru–O symmetrically"}, {"frequency_cm-1": 728, "symmetry": "B2u", "relative_intensity": null, "raman_active": false, "kinetic_energy": "O 93%", "motion": "stretches Ru–O symmetrically"}], "all_absorbing_lines_cm-1": [-112, 68, 79, 104, 106, 131, 162, 180, 304, 323, 356, 425, 488, 540, 604, 678], "their_relative_intensities": [17, 1, 7, 0, 5, 14, 22, 0, 1, 29, 4, 51, 26, 11, 100, 28]}}, "ground_state": {"method": "r²SCAN", "program": "dft", "energy_above_hull_meV_per_atom": 9, "magnetic_order": "antiferromagnetic"}, "notes_on_the_results": {"notes": ["Perturbation theory here doesn't take r²SCAN with spin, so the crystal was relaxed again in PBEsol+U, with a U of 3.5 eV on Ru. These results are for that crystal, and the structure that is given is the one from which it began. The new cell is 2.8% smaller, and its gap on the k-mesh is 0.98 eV.", "No line or strength counts as a value, since the structure is unstable.", "The Born charges, as means over directions and each element's atoms, are 3.01 for Ba, 4.42 for Ru and −2.39 for O.", "An imaginary frequency means that in PBEsol+U the crystal would distort along that vibration. Moving the atoms along the vibration at 114i cm⁻¹ would lower the space group to Cmc2_1 or C222_1, or further, depending on how its components are combined.", "The remaining notes are on the crystal's structure and ground state.", "The crystal lies 9 meV per atom above another structure of this formula, one built by analogy with a form of Ba₅Nb₂O₁₀, in space group C222_1.", "Without a U, the gap in r²SCAN of a compound with moments on an open d shell can be several times too narrow.", "The ground state leaves out spin–orbit coupling, which is strong on Ru, and can change or remove the moments, and with them the order and any gap."]}, "run_times": {"this_property": ["PBEsol+U single point, 3 runs (68 atoms, spin-polarised): from 95 s to 2.3 min (both of those: 48 k-points) on 16 vCPUs (AMD EPYC), summing to 5.8 min.", "PBEsol+U relaxation, 2 runs (68 atoms, spin-polarised): 92 s (24 k-points, 2 steps) and 3.6 min (12 k-points, 9 steps) on 16 vCPUs (AMD EPYC).", "PBEsol+U single point with band energies, 2 runs (68 atoms, 48 k-points, spin-polarised): 1.9 min (bands at 15 k-points) and 6.3 min (bands at 45 k-points) on 16 vCPUs.", "PBEsol+U DFPT Γ-point phonons, permittivity and Born charges with their ground state (68 atoms, 30 k-points, 48-point k-mesh for the field's response in a reduced basis, spin-polarised): 4.2 h on 32 vCPUs (AMD EPYC).", "Together these used 141 vCPU-hours."]}}